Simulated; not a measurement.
{"material": "amorphous Y₂O₃", "defect": "La in place of Y", "method": "These results are calculated by density functional theory, in the hybrid HSE06 unless a key names another functional. The film is modelled by 6 periodic cells, with no surface, which were chosen from 12 for a low energy and a wide gap. First the learned potential PET-MAD-S 1.6 quenched them from the melt at about 600 K/ps, with springs to keep hot anions from pairing. r²SCAN then aged each by keeping whichever of over 100 local disturbances lowered it, and r²SCAN+rVV10 relaxed it to zero stress. Plain r²SCAN then relaxed its atoms once more. Each site is a random Y atom of a cell. The film only relaxes about the defect, and isn't melted or annealed with it, so an impurity that was there during growth may be bonded otherwise. Our plane-wave PAW DFT code relaxed each charge at fixed volume and spin, first in r²SCAN (500 eV) from distorted starts and from the neighbouring charges' structures, and then in HSE06 (450 eV) from the best of those, at the k-point (¼, ¼, ¼), with Γ too for the band edges. Spin–orbit coupling and zero-point motion are left out. Charged cells have Kumagai and Oba's correction, and vertical levels that of Gake et al., both in our own code, with the film's dielectric constants from perturbation theory in r²SCAN, at Γ in one to three of its cells.", "known_error": "In our tests, mostly on vacancies, H and main-group guests in oxides and nitrides, a site's thermodynamic level in HSE06 moved by 0.05 eV in VASP at the same structures (root mean square), by 0.2 in a cell four times as large, and by 0.2 with 60% more starts, which moved a mean of six sites by 0.1. Most hardly moved, and a few by 1 eV or more. Those starts moved HSE06's vertical levels by 0.4 eV, and formation energies in both HSE06 and r²SCAN by 0.2, apart from two sites in Si₃N₄. Where we compared them, HSE06's gaps of such cells lay from about 1.5 eV under measured ones (SiO₂ and AlN) to about 1 over (Nb₂O₅), so whether a level near an edge is in a real film's gap isn't settled.", "check_against_measurements": "In HSE06, eleven vertical levels in amorphous oxides were 0.9 eV from measured absorption, photoemission and detrapping energies (root mean square), which misses our bar of 0.6, though an absorption also has the attraction that these leave out. The error in a change was 1.2 eV, against 2.1 for predicting none. HSE06's thermodynamic levels in two silicate glasses failed against redox potentials in melts: under 80% of pairs were in order, and changes were worse than predicting none. A melt compensates each charge and these cells don't, and the errors follow the defect's charge, by about 1 eV for each unit.", "definitions": "A level is the Fermi level at which two relaxed charges are equal in energy, whatever barrier lies between them. A vertical level keeps the atoms of its first charge, and has no attraction between electron and hole. Each method's edges are its own highest filled and lowest empty levels of the same cell with nothing added. They can be tail states, and they and the film's own traps can lie on the miscoordinated atoms that a fast quench leaves. U is the level at which a charge gains an electron less that at which it loses one. It is given only at sites where every carrier is on or beside the defect, and the spin on the La changes in both steps with no bond between anions made or broken, so its mean needn't be the difference of the mean levels. A carrier counts as spread if under about half of it lies in a sphere of 15 atoms' volume. So small a cell can't hold a shallow, hydrogen-like state. A state with no unpaired electron is spin-restricted. Each method has its own state of each charge, which is the lowest that it found, except that one with a spread carrier has to be 0.7 eV lower to count, and one with a carrier trapped elsewhere 0.5 eV. Charges that weren't tried can be lower, as the film itself can trap further carriers. A bond is any contact within 0.45 Å of the covalent radii's sum that no third atom bridges at over 80°. Formation energies have the Fermi level at the method's own valence edge, and exchange atoms with double hcp La and hcp Y. They leave out what the glass itself gained, where undoing the defect shows a gain. If the La held all the change, its formal valence would be the charge plus 3.", "charges_tried": ["+1", "0", "−1"], "sites": 6, "levels": [{"charges": "+1/0", "above_valence_edge_in_hse06_ev": {"mean": 0.82, "standard_deviation": 0.21, "sites": 6}, "below_conduction_edge_in_hse06_ev": {"mean": 4.38, "standard_deviation": 0.19, "sites": 6}, "above_valence_edge_by_site_in_hse06_ev": [1.1, 0.74, 0.67, 0.86, 0.54, 1.01], "above_valence_edge_where_all_carriers_are_on_or_beside_the_defect_in_hse06_ev": {"mean": 0.6, "standard_deviation": 0.1, "sites": 2}, "above_valence_edge_in_r2scan_ev": {"mean": 0.15, "standard_deviation": 0.16, "sites": 6}, "notes_on_hse06": ["At 4 of the 6 sites a carrier lies mainly on the film's atoms beyond the defect's first neighbours at charge +1, in a trap that the film has anyway or that the defect made.", "At 2 of the 6 sites the spin changes on the atoms beside the La, and hardly on the La itself."]}, {"charges": "0/−1", "above_valence_edge_in_hse06_ev": {"mean": 4.74, "standard_deviation": 0.14, "sites": 6}, "below_conduction_edge_in_hse06_ev": {"mean": 0.46, "standard_deviation": 0.17, "sites": 6}, "above_valence_edge_by_site_in_hse06_ev": [4.65, 4.8, 4.88, 4.91, 4.56, 4.64], "above_valence_edge_where_all_carriers_are_on_or_beside_the_defect_in_hse06_ev": {"mean": 4.85, "standard_deviation": 0.07, "sites": 2}, "above_valence_edge_in_r2scan_ev": {"mean": 3.92, "standard_deviation": 0.16, "sites": 6}, "notes_on_hse06": ["At 4 of the 6 sites a carrier lies mainly on the film's atoms beyond the defect's first neighbours at charge −1, in a trap that the film has anyway or that the defect made."]}], "vertical_levels": [{"from_charge": "+1", "to_charge": "0", "above_valence_edge_in_hse06_ev": {"mean": 2.34, "standard_deviation": 0.26, "sites": 2}, "below_conduction_edge_in_hse06_ev": {"mean": 2.81, "standard_deviation": 0.06, "sites": 2}, "above_valence_edge_by_site_in_hse06_ev": [null, null, 2.52, null, 2.16, null], "notes_on_hse06": ["At 4 of the 6 sites there is no value, as a carrier lay away from the defect, the orbital nearest the gap wasn't the defect's, the changed state wasn't found on it, or a calculation failed. The mean leaves such sites out."]}, {"from_charge": "0", "to_charge": "+1", "above_valence_edge_in_hse06_ev": {"mean": -0.26, "sites": 1}, "below_conduction_edge_in_hse06_ev": {"mean": 5.56, "sites": 1}, "above_valence_edge_by_site_in_hse06_ev": [null, null, -0.26, null, null, null], "notes_on_hse06": ["At 5 of the 6 sites there is no value, as a carrier lay away from the defect, the orbital nearest the gap wasn't the defect's, the changed state wasn't found on it, or a calculation failed. The mean leaves such sites out.", "At 1 of the 6 sites it lies within the valence band."]}, {"from_charge": "−1", "to_charge": "0", "above_valence_edge_in_hse06_ev": {"mean": 3.68, "sites": 1}, "below_conduction_edge_in_hse06_ev": {"mean": 1.54, "sites": 1}, "above_valence_edge_by_site_in_hse06_ev": [null, 3.68, null, null, null, null], "notes_on_hse06": ["At 5 of the 6 sites there is no value, as a carrier lay away from the defect, the orbital nearest the gap wasn't the defect's, the changed state wasn't found on it, or a calculation failed. The mean leaves such sites out."]}], "states_in_hse06": [{"charge": "+1", "sites_by_where_its_carriers_lie": {"some trapped elsewhere in the film": 4, "on or beside the defect": 2}, "sites_where_it_is_the_lowest_of_the_charges_tried_somewhere_in_the_gap": 6, "sites_by_unpaired_electrons": {"1": 6}, "sites_by_element_with_most_spin": {"O": 6}, "the_guests_spin_and_bonds_are_of": "the 2 of these sites with no carrier elsewhere", "spin_on_the_added_La_where_the_state_has_unpaired_electrons": {"mean": 0.01, "standard_deviation": 0.01, "sites": 2}, "bonds_of_the_added_La": {"O": {"mean_number": 6.5, "mean_length_angstrom": 2.43}}, "formation_energy_in_r2scan_ev": {"mean": 0.53, "standard_deviation": 0.34, "sites": 6}}, {"charge": "0", "sites_where_it_is_the_lowest_of_the_charges_tried_somewhere_in_the_gap": 6, "sites_by_unpaired_electrons": {"0": 6}, "bonds_of_the_added_La": {"O": {"mean_number": 6.3, "mean_length_angstrom": 2.45}}, "formation_energy_in_r2scan_ev": {"mean": 0.68, "standard_deviation": 0.29, "sites": 6}}, {"charge": "−1", "sites_by_where_its_carriers_lie": {"some trapped elsewhere in the film": 4, "on or beside the defect": 2}, "sites_where_it_is_the_lowest_of_the_charges_tried_somewhere_in_the_gap": 6, "sites_by_unpaired_electrons": {"1": 6}, "sites_by_element_with_most_spin": {"Y": 5, "La": 1}, "the_guests_spin_and_bonds_are_of": "the 2 of these sites with no carrier elsewhere", "spin_on_the_added_La_where_the_state_has_unpaired_electrons": {"mean": 0.22, "standard_deviation": 0.02, "sites": 2}, "bonds_of_the_added_La": {"O": {"mean_number": 6.0, "mean_length_angstrom": 2.51}}, "formation_energy_in_r2scan_ev": {"mean": 4.59, "standard_deviation": 0.25, "sites": 6}}], "film": {"cells": 6, "atoms_in_a_cell": {"O": 63, "Y": 42}, "atoms_of_all_its_cells_by_number_of_bonds_in_r2scan": {"O": {"3": 35, "4": 296, "5": 45, "6": 2}, "Y": {"5": 39, "6": 160, "7": 53}}, "density_in_r2scan_rvv10_g_per_cm3": 5.09, "static_dielectric_constant_in_r2scan": 17.94, "electronic_dielectric_constant_in_r2scan": 3.91, "gap_in_hse06_ev": 5.2, "gap_in_r2scan_ev": 4.19, "cells_found_to_trap_one_hole_stably_with_nothing_added_in_hse06": "6 of 6", "level_of_that_hole_above_valence_edge_in_hse06_ev": {"mean": 0.88, "standard_deviation": 0.12, "sites": 6}, "cells_found_to_trap_one_electron_stably_with_nothing_added_in_hse06": "6 of 6", "level_of_that_electron_above_valence_edge_in_hse06_ev": {"mean": 4.74, "standard_deviation": 0.13, "sites": 6}}, "run_times": ["a batch of r²SCAN relaxations in our DFT code, 75 runs (105 atoms): 16 to 965 s each on 16 vCPUs (AMD EPYC, Intel Xeon).", "a batch of r²SCAN single points in our DFT code, 6 runs (105 atoms): 10 to 14 s each on 16 vCPUs (AMD EPYC).", "a batch of HSE06 relaxations in our DFT code, 32 runs (105 atoms): 75 to 3,147 s each on 16 vCPUs (AMD EPYC, Intel Xeon).", "a batch of HSE06 single points in our DFT code, 10 runs (105 atoms): 34 to 535 s each on 16 vCPUs (AMD EPYC)."]}